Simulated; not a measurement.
{"material": "amorphous SiO₂/largely crystalline HfO₂ with an oxide layer of 50% Ge and 50% Zr", "family": "dipole layers between amorphous silica and largely crystalline hafnia", "design": {"dopant": "Ge", "codopant": "Zr", "share": 50}, "added_cations_1e14_per_cm2": {"Ge": 3.63, "Zr": 3.63}, "method": "Learned potentials made this structure. NEP89 quenched the two films, and PET-MAD relaxed them, and then, with every mass set to 25 u, melted the middle of the stack at 5000 K, held it at 3200 K for 4.5 ps, cooled it to 1400 K in 9 ps and then to 100 K, and relaxed it. r²SCAN at 500 eV (PAW, Γ point, dipole correction) then relaxed it for up to 12 steps, towards 0.12 eV/Å. Atoms tagged 0 stayed where the potentials put them, and those tagged 2 moved as one body. The undoped stacks' and crystalline oxides' values were calculated beforehand in the DFT code, with the same PAW files. A threshold shift is the vacuum step of a blank, which is the same stack with a layer of HfO₂, less this stack's.", "check_against_measurements": "This method missed its check: for six elements, differences between mean shifts were 0.32 V off, where 0.25 was allowed and predicting no change gives 0.44. That supports a large change's direction, and not its size. The other quantities are unchecked. No measured shift was compared for Ge. No measured shift was compared for Zr.", "limits": "There is no silicon channel, gate metal or fixed charge, and the layer was put at the interface by hand. The potentials have no explicit long-range electrostatics. PET-MAD's energies favour large dipoles more than r²SCAN's do, so it probably exaggerates differences between layers. The slab's free faces can set its gap. The melt's height is fixed by an assumed volume for each oxide, which the added thickness mostly repeats.", "note": "This is one small glass. Its step scatters from glass to glass by 0.6 to 1.2 V, depending on the layer, so only the mean of many is a prediction. A state's shares are as the DFT code divides it among the atoms, and another division would give other shares.", "zero_of_the_shifts": "The blank only adds HfO₂ to HfO₂, which should shift nothing, yet its vacuum step lies 0.26 ± 0.05 V from that of the stack with no layer, for an unknown cause. So the zero of these shifts is unsure by about that much, and those from the blank were mostly more negative than the measured ones. This layer's mean shift is negative from the blank and positive from the stack with no layer, so the calculation doesn't show which way it moves a threshold.", "threshold_shift_of_all_cells_V": {"mean": -0.046, "standard_error": 0.062, "cells": 127, "mean_from_the_stack_with_no_layer": 0.218}, "r2SCAN": {"vacuum_step_hafnia_less_silica_eV": -3.671, "slab_gap_eV": 0.553, "highest_filled_state_shares": {"Si": 0.07, "O": 0.93, "Hf": 0.0, "Zr": 0.0, "Ge": 0.0}, "lowest_empty_state_shares": {"Si": 0.0, "O": 0.4, "Hf": 0.58, "Zr": 0.01, "Ge": 0.01}, "threshold_shift_V": 2.143, "largest_force_left_eV_per_angstrom": 0.247, "dopants": {"Ge": {"effective_coordination_number": 4.27, "oxygen_bond_angstrom": 1.788, "share_of_its_oxygens_on_Si": 0.2, "share_of_its_oxygens_on_Hf": 0.53}, "Zr": {"effective_coordination_number": 5.35, "oxygen_bond_angstrom": 2.084, "share_of_its_oxygens_on_Si": 0.35, "share_of_its_oxygens_on_Hf": 0.55}}, "Si_O_Si_bridges": 41, "oxygens_on_one_Si": 14, "O_O_bonds": 0}, "structure_from_the_learned_potentials": {"cell_angstrom": [10.5, 10.5, 29.0], "elements": "Si O O O O O O O O O Si O Si O O Si Si Si O O O O Si O O O O O Si O O Si O O O Si Si O O O O O O O O Si O Si O O Si Si Si O Si Si Si Si O O Si O O Si O O O Si O O Si O O O Hf Hf Hf O O Hf Hf O O O O Hf O O O Hf O O Hf O O O Hf O O Hf Hf Hf O Hf O O O O Hf O Hf O O O Hf Hf O O O O Hf O Hf O Hf O O O O Hf O O O O O O O Hf O O O O Hf Hf Zr O O Zr O Ge O O O O O O O O O Ge O O Zr O Ge Zr Ge O", "tags": "101111111000101100001001001001001111110001001000101111111000110011000111211211111111222211121212121221211221222221112122212122121222112111211222111111111111111111111111", "positions_angstrom": [[3.646, 6.499, 12.222], [1.604, 3.578, 8.632], [9.135, 1.657, 9.624], [5.741, 2.958, 11.742], [9.446, 3.33, 11.672], [8.236, 9.863, 9.985], [6.375, 7.717, 18.129], [4.119, 6.208, 10.72], [5.594, 9.409, 10.549], [5.848, 6.997, 8.994], [1.526, 3.075, 7.099], [8.261, 9.441, 5.367], [10.017, 1.922, 10.914], [1.726, 1.472, 7.033], [9.609, 6.024, 12.043], [1.936, 8.68, 11.094], [8.939, 3.014, 6.014], [4.393, 4.19, 7.041], [9.164, 0.213, 7.49], [5.529, 4.785, 5.982], [4.405, 1.179, 10.441], [5.599, 0.946, 6.196], [9.341, 0.075, 5.873], [2.641, 7.729, 12.215], [7.541, 5.536, 7.552], [2.897, 3.779, 6.435], [3.443, 2.555, 12.769], [0.413, 10.182, 5.611], [8.28, 0.438, 8.811], [1.091, 4.677, 11.039], [4.138, 5.215, 8.273], [7.196, 8.347, 6.0], [1.096, 2.117, 10.659], [8.158, 8.184, 12.178], [1.116, 7.889, 9.967], [2.549, 0.019, 15.716], [1.633, 7.862, 8.389], [7.065, 5.75, 12.353], [1.435, 9.415, 7.851], [3.192, 10.084, 5.963], [8.231, 4.339, 5.31], [9.947, 1.017, 12.29], [5.116, 2.912, 7.736], [6.744, 0.899, 8.526], [8.157, 6.668, 9.938], [7.1, 5.345, 5.992], [7.702, 2.66, 7.037], [7.386, 6.855, 8.496], [2.988, 9.645, 10.378], [7.171, 6.848, 5.312], [1.815, 3.503, 10.179], [4.325, 6.538, 9.133], [4.246, 2.503, 11.303], [7.573, 3.413, 14.176], [4.389, 10.172, 9.81], [8.2, 6.687, 11.571], [6.039, 5.711, 13.621], [1.708, 10.411, 6.595], [7.702, 8.119, 7.529], [9.097, 1.572, 5.222], [3.489, 3.914, 13.683], [2.671, 3.74, 15.061], [4.488, 10.1, 8.192], [6.295, 1.896, 7.334], [0.934, 6.765, 7.513], [0.961, 9.563, 11.999], [5.653, 8.899, 6.017], [4.717, 10.113, 6.583], [10.487, 3.394, 6.524], [3.396, 3.54, 10.432], [10.389, 4.648, 12.102], [3.276, 7.621, 8.583], [4.718, 5.968, 23.778], [6.452, 2.917, 16.642], [7.602, 7.772, 19.708], [6.157, 9.471, 22.251], [9.885, 0.94, 16.599], [8.877, 6.274, 19.578], [9.903, 2.803, 15.76], [7.686, 4.341, 19.684], [5.028, 9.247, 18.068], [3.613, 2.178, 19.23], [4.231, 4.218, 17.963], [9.398, 3.799, 19.027], [2.277, 5.97, 23.727], [0.907, 2.47, 22.246], [9.969, 9.47, 23.778], [5.042, 0.721, 21.96], [6.33, 6.01, 20.165], [5.105, 5.967, 18.471], [0.217, 8.255, 14.606], [10.291, 7.72, 21.963], [4.769, 2.282, 17.406], [5.044, 7.719, 21.965], [5.279, 9.593, 16.165], [10.293, 4.221, 21.962], [7.362, 0.715, 19.502], [2.277, 2.47, 23.719], [0.782, 7.662, 18.236], [8.823, 4.218, 23.355], [6.16, 2.47, 22.256], [10.348, 5.44, 18.48], [9.969, 5.969, 23.778], [7.652, 4.417, 16.12], [6.333, 9.46, 20.069], [5.043, 4.219, 21.964], [2.318, 0.718, 21.764], [5.986, 9.549, 13.339], [0.908, 5.971, 22.252], [2.277, 9.474, 23.725], [3.57, 4.217, 23.352], [7.528, 2.472, 23.734], [7.571, 4.215, 21.771], [6.922, 5.037, 17.923], [2.484, 7.595, 19.6], [0.891, 4.466, 15.7], [7.57, 0.725, 21.771], [1.275, 2.508, 20.17], [7.57, 7.72, 21.77], [4.718, 9.469, 23.775], [3.571, 0.718, 23.35], [3.649, 5.858, 19.902], [6.157, 5.968, 22.254], [6.762, 5.841, 15.065], [3.572, 7.718, 23.353], [7.527, 9.473, 23.725], [3.456, 9.571, 19.377], [2.32, 4.221, 21.765], [1.068, 9.339, 20.132], [8.822, 7.719, 23.354], [9.971, 2.468, 23.775], [10.291, 0.719, 21.96], [8.499, 1.084, 17.953], [5.723, 0.713, 18.313], [4.718, 2.467, 23.778], [0.729, 0.466, 18.237], [9.98, 9.218, 16.903], [2.243, 0.772, 19.641], [7.528, 5.971, 23.727], [1.088, 0.54, 15.18], [1.165, 5.868, 20.047], [2.32, 7.719, 21.769], [0.908, 9.47, 22.25], [8.823, 0.719, 23.354], [0.102, 9.92, 13.656], [2.911, 5.202, 12.898], [2.246, 9.108, 16.484], [7.126, 9.824, 11.684], [8.88, 9.365, 19.467], [5.106, 10.272, 14.565], [9.107, 0.516, 14.756], [4.884, 6.78, 13.256], [3.357, 10.238, 14.347], [1.403, 4.229, 17.79], [5.136, 4.254, 13.86], [5.383, 1.552, 14.595], [1.344, 6.352, 16.008], [9.511, 5.242, 16.601], [7.494, 1.299, 12.712], [0.849, 8.028, 16.238], [0.128, 4.171, 13.673], [6.726, 2.56, 20.042], [2.597, 4.037, 19.508], [3.83, 7.483, 18.022], [6.27, 2.441, 13.347], [9.206, 2.327, 13.732], [10.466, 9.33, 18.671], [3.278, 1.063, 16.721]]}, "structure_after_r2SCAN": {"cell_angstrom": [10.5, 10.5, 29.0], "elements": "Si O O O O O O O O O Si O Si O O Si Si Si O O O O Si O O O O O Si O O Si O O O Si Si O O O O O O O O Si O Si O O Si Si Si O Si Si Si Si O O Si O O Si O O O Si O O Si O O O Hf Hf Hf O O Hf Hf O O O O Hf O O O Hf O O Hf O O O Hf O O Hf Hf Hf O Hf O O O O Hf O Hf O O O Hf Hf O O O O Hf O Hf O Hf O O O O Hf O O O O O O O Hf O O O O Hf Hf Zr O O Zr O Ge O O O O O O O O O Ge O O Zr O Ge Zr Ge O", "tags": "101111111000101100001001001001001111110001001000101111111000110011000111211211111111222211121212121221211221222221112122212122121222112111211222111111111111111111111111", "positions_angstrom": [[3.517, 6.462, 12.168], [1.604, 3.578, 8.632], [9.147, 1.634, 9.584], [5.701, 2.88, 11.625], [9.418, 3.247, 11.613], [8.226, 9.819, 9.954], [6.252, 7.51, 17.896], [4.097, 6.225, 10.701], [5.44, 9.421, 10.56], [5.848, 6.997, 8.994], [1.526, 3.075, 7.099], [8.261, 9.441, 5.367], [10.047, 1.862, 10.854], [1.726, 1.472, 7.033], [9.53, 5.94, 12.093], [1.789, 8.547, 10.964], [8.939, 3.014, 6.014], [4.393, 4.19, 7.041], [9.164, 0.213, 7.49], [5.529, 4.785, 5.982], [4.229, 1.176, 10.334], [5.599, 0.946, 6.196], [9.341, 0.075, 5.873], [2.45, 7.63, 12.146], [7.541, 5.536, 7.552], [2.897, 3.779, 6.435], [3.424, 2.494, 12.708], [0.413, 10.182, 5.611], [8.28, 0.438, 8.811], [1.02, 4.684, 10.989], [4.138, 5.215, 8.273], [7.196, 8.347, 6.0], [1.12, 2.121, 10.668], [8.378, 8.276, 12.194], [1.088, 7.724, 9.8], [2.393, -0.248, 15.287], [1.635, 7.786, 8.204], [6.975, 5.952, 12.306], [1.435, 9.415, 7.851], [3.192, 10.084, 5.963], [8.231, 4.339, 5.31], [9.922, 0.894, 12.169], [5.116, 2.912, 7.736], [6.744, 0.899, 8.526], [8.162, 6.748, 9.957], [7.1, 5.345, 5.992], [7.702, 2.66, 7.037], [7.386, 6.855, 8.496], [2.848, 9.616, 10.407], [7.171, 6.848, 5.312], [1.801, 3.523, 10.163], [4.311, 6.555, 9.1], [4.179, 2.475, 11.223], [7.585, 3.269, 14.022], [4.219, 10.142, 9.773], [8.226, 6.741, 11.57], [5.928, 5.761, 13.535], [1.708, 10.411, 6.595], [7.702, 8.119, 7.529], [9.097, 1.572, 5.222], [3.492, 3.856, 13.598], [2.755, 3.62, 15.016], [4.488, 10.1, 8.192], [6.295, 1.896, 7.334], [1.047, 6.722, 7.274], [0.658, 9.317, 11.81], [5.653, 8.899, 6.017], [4.717, 10.113, 6.583], [10.487, 3.394, 6.524], [3.374, 3.61, 10.445], [10.334, 4.574, 12.049], [3.305, 7.664, 8.556], [4.639, 5.76, 23.543], [6.273, 2.785, 16.386], [7.485, 7.578, 19.46], [6.077, 9.263, 22.016], [9.817, 0.601, 16.306], [8.78, 6.108, 19.265], [10.092, 2.453, 15.543], [7.609, 4.147, 19.454], [4.902, 9.033, 17.817], [3.467, 1.925, 18.889], [4.123, 3.999, 17.754], [9.339, 3.631, 18.861], [2.197, 5.762, 23.491], [0.827, 2.262, 22.011], [9.889, 9.262, 23.542], [4.963, 0.513, 21.725], [6.238, 5.812, 19.945], [4.98, 5.753, 18.248], [0.113, 7.901, 14.33], [10.212, 7.512, 21.728], [4.582, 2.06, 17.043], [4.964, 7.511, 21.729], [5.182, 9.394, 15.942], [10.213, 4.013, 21.727], [7.233, 0.536, 19.19], [2.197, 2.262, 23.484], [0.729, 7.475, 18.069], [8.743, 4.011, 23.12], [6.08, 2.262, 22.021], [10.274, 5.257, 18.22], [9.889, 5.761, 23.542], [7.478, 4.297, 15.916], [6.233, 9.272, 19.824], [4.963, 4.011, 21.728], [2.238, 0.51, 21.529], [6.148, 9.318, 13.31], [0.828, 5.763, 22.016], [2.197, 9.266, 23.489], [3.491, 4.01, 23.117], [7.448, 2.265, 23.498], [7.491, 4.007, 21.536], [6.804, 4.84, 17.734], [2.392, 7.39, 19.373], [0.874, 4.18, 15.538], [7.49, 0.517, 21.536], [1.191, 2.282, 19.95], [7.49, 7.512, 21.535], [4.638, 9.261, 23.54], [3.491, 0.51, 23.114], [3.561, 5.656, 19.692], [6.077, 5.761, 22.018], [6.66, 5.825, 14.973], [3.492, 7.51, 23.118], [7.448, 9.265, 23.489], [3.346, 9.357, 19.154], [2.241, 4.013, 21.53], [0.958, 9.146, 19.93], [8.742, 7.511, 23.118], [9.891, 2.26, 23.54], [10.212, 0.511, 21.724], [8.42, 0.858, 17.689], [5.592, 0.531, 18.015], [4.638, 2.259, 23.543], [0.651, 0.184, 17.978], [9.896, 8.908, 16.65], [2.12, 0.548, 19.389], [7.448, 5.763, 23.491], [0.883, 0.122, 14.82], [1.071, 5.638, 19.824], [2.24, 7.511, 21.534], [0.828, 9.262, 22.015], [8.743, 0.511, 23.119], [-0.523, 9.375, 13.26], [2.841, 5.13, 12.858], [2.208, 8.828, 16.11], [7.019, 9.847, 11.551], [8.782, 9.136, 19.2], [5.06, 10.081, 14.347], [8.879, 0.303, 14.554], [4.712, 6.774, 13.256], [3.346, 10.024, 13.994], [1.322, 3.98, 17.623], [5.132, 4.234, 13.72], [5.344, 1.376, 14.387], [1.16, 6.093, 15.958], [9.389, 4.871, 16.37], [7.434, 1.194, 12.498], [0.777, 7.811, 15.941], [0.133, 4.031, 13.578], [6.644, 2.362, 19.808], [2.513, 3.811, 19.273], [3.711, 7.269, 17.795], [6.256, 2.335, 13.203], [9.24, 2.132, 13.61], [10.377, 9.079, 18.434], [3.105, 0.829, 16.311]]}, "run_times": ["melt and quench of 2 cells with the learned potential PET-MAD, 64 runs (168 atoms): 2,109 to 6,136 s each on 4 vCPUs (AMD EPYC, Intel Xeon).", "r²SCAN relaxation, 128 runs (168 atoms): 109 to 1,569 s each on 16 vCPUs (AMD EPYC, Intel Xeon).", "HSE06 single point, 4 runs (168 atoms): 424 to 1,477 s each on 16 vCPUs (AMD EPYC, Intel Xeon)."]}